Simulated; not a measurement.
{"formula": "AgCl2F2", "space_group": "P4/mbm", "property": "Bader charges", "method": {"name": "r²SCAN+rVV10, with Bader's analysis of the density", "program": "our DFT code", "known_error": "In our tests on over 100 crystals, our DFT code's and VASP's mean charges of an element differed by 0.01 e in the median, and by about 0.3 e at most, in perchlorates, where our DFT code's match a calculation with all the electrons."}, "notes": ["A Bader charge is not an oxidation state: in a salt it's usually smaller, and in an alloy it also counts how the atoms share the space.", "Our own script averages the atoms' charges, and gives any maximum of the density on a bond between two like atoms of a non-metal or metalloid to those atoms.", "The remaining notes are on the crystal's structure and ground state.", "Without a U, the gap in r²SCAN+rVV10 of a compound with moments on an open d shell can be several times too narrow.", "r²SCAN+rVV10 can choose the wrong magnetic order, or give one to a crystal that really has none."], "values": {"mean_charges_e": {"Ag": 1.23, "Cl": 0.01, "F": -0.63}, "mean_basin_volumes_Å3": {"Ag": 17.1, "Cl": 23.2, "F": 13.5}}, "structure": {"cell": {"a": 5.674, "c": 5.631}, "sites": [["Ag", "2a", 0, 0, 0], ["Cl", "4h", 0.1243, 0.6243, 0.5], ["F", "4g", 0.3119, 0.8119, 0]], "relaxed_in": "r²SCAN+rVV10", "starting_structure": "a calculated one from the Alexandria database"}, "ground_state": {"method": "r²SCAN+rVV10", "program": "our DFT code", "energy_above_hull_meV_per_atom": 78, "magnetic_order": "antiferromagnetic"}, "run_times": {"this_property": ["Our DFT code, r²SCAN+rVV10 single point with Bader charges (10 atoms, 200 k-points, spin-polarised): 18 s on 16 vCPUs (Intel Xeon)."]}}